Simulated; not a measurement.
{"formula": "CaRh3GaSn", "space_group": "P-6m2", "property": "optical response and colour of a metal", "method": {"name": "r²SCAN", "program": "dft", "known_error": "In our tests on 21 metals, its reflectance near 633 nm missed the measured one by 4 percentage points in the median, but by 19 to 28 in copper, TiN and AuAl₂, and in an earlier test by 38 in VN."}, "notes": ["The spectrum is that of independent particles, without local fields or spin–orbit coupling. The free electrons' damping isn't calculated, but taken as 0.1 eV. The transitions between bands are smeared by 0.1 eV, and their lifetimes, which would smooth peaks and dips, are left out.", "A reflectance is a flat surface's at normal incidence, and the colour is that of its mirror reflection in daylight. They and ε are means over polarisations. The film is free-standing and has that mean ε, and the sunlight is AM1.5G. The sphere is far smaller than the wavelength, and a value for a range is a mean over photon energy. The dip is the lowest clear local minimum from 390 to 750 nm, and its place is only rough.", "The lowest plasmon is taken as the first energy at which ε₁ rises through zero with an ε₂ under 2, or under 5 if that zero is sharp. The strongest peak of energy loss can lie far higher. Over 8 eV ε₁ often grazes zero, so the plasmon can be many eV wide, and another zero could have counted. Its energy hasn't been tested against measurement."], "values": {"unscreened_plasma_energy_of_free_electrons_eV": 5.17, "least_unscreened_plasma_energy_over_polarisations_eV": 2.88, "polarisation_of_plasmon_and_onset": "along c", "lowest_plasmon_eV": 12.41, "interband_onset_eV": null, "reflectance_percent": {"450 nm": 52, "550 nm": 65, "633 nm": 65, "650 nm": 64}, "permittivity_at_633_nm": {"ε1": -6.6, "ε2": 17}, "dip_in_reflectance": {"wavelength_nm": 670, "reflectance_percent": 63}, "interband_ε2": {"0.5 eV": 30, "0.75 eV": 46, "1 eV": 31, "1.25 eV": 23, "1.5 eV": 21, "2 eV": 17, "3 eV": 6.7, "5 eV": 6.2}, "plasmonic_quality_−ε1/ε2_at_633_nm": 0.38, "colour_CIELAB": {"L*": 84, "a*": 0, "b*": 11, "C*": 11}, "sunlight_absorbed_by_an_opaque_piece_percent": 37, "daylight_through_a_10_nm_film_percent": 33, "width_of_hyperbolic_range_eV": 0.0, "absorption_of_a_small_sphere_in_water_um2_per_um3": {"400 to 700 nm": 25, "700 to 1350 nm": 4.8}, "mean_interband_ε2_from_800_to_2500_nm": 31}, "structure": {"cell": {"a": 5.741, "c": 3.889}, "sites": [["Ca", "1a", 0, 0, 0], ["Rh", "3k", 0.4932, 0.5068, 0.5], ["Ga", "1c", "1/3", "2/3", 0], ["Sn", "1e", "2/3", "1/3", 0]], "relaxed_in": "r²SCAN", "starting_structure": "a calculated one from the Open Quantum Materials Database"}, "ground_state": {"method": "r²SCAN", "program": "dft", "energy_above_hull_meV_per_atom": 31, "magnetic_order": "none"}, "notes_on_the_results": {"notes": ["The free electrons' plasma energy is 5.17 eV (2.9 across c and 8.0 along c). The plasmon is given for light polarised along c, where the crystal conducts best. That polarisation's ε₁ first rises through zero at 4.37 eV, but with an ε₂ of 4.9 that is too damped to count as a plasmon. With such a loss a zero counts only if its width is under a fifth of its energy, and this one's width is 1.57 eV. The lowest zero that is sharp, or has little loss, is the plasmon at 12.41 eV.", "Up to 8 eV, the mean ε₂ of the transitions between bands has local peaks of 47 at 0.7 eV and 6.7 at 4.8 eV. For light polarised along c, the ε₂ of the transitions between bands is already over 1 at 0.3 eV, the lowest energy that is looked at, so no onset is given. A clear window, in which it stays under 1 just above the plasmon, is looked for only where the plasmon lies under 5 eV.", "At 633 nm, by axis, ε is −0.52 + 21i across c and −19 + 8.5i along c. Depending on the polarisation, it reflects 55% across c and 84% along c, a contrast of 28 points by the unrounded values.", "The absorption of a small sphere of it in water has no strong, clear peak between 0.5 and 5 eV, but rises to 66 μm² per μm³ by 5 eV. The sphere's plasmon needs ε₁ near −3.5 and a small ε₂.", "From 4.69 eV to 7.57 eV, ε₁ is negative for one polarisation and positive for another, and that is the widest of several such stretches. But to count as hyperbolic it has to be larger in size than ε₂ in both, and no such range is 0.05 eV wide. Within that stretch it comes nearest at 6.04 eV, where ε is 2.4 + 5.4i across c and −1.9 + 4.5i along c."]}, "run_times": {"this_property": ["r²SCAN single point with independent-particle optics (6 atoms, 704 k-points, 99 bands, k·p interpolation between the k-points): 58 s on 4 vCPUs (AMD EPYC)."]}}